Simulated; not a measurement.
{"formula": "RhPd9Cu2", "space_group": "P4/mmm", "property": "relaxed structure and formation energy", "method": {"name": "r²SCAN", "program": "dft", "known_error": "On alloys and other crystals with few anions or none in our tests, it missed measured formation enthalpies by 0.05 eV per atom and volumes by 1.5% on average. Its competing phases and elements may have used any of our builds. Put on one zero, their energies agreed within 0.13 meV per atom in nine of ten, but about one magnetic run in fifty ended in another state."}, "notes": ["A learned potential took the relaxation's first steps, and DFT finished it. No distortion of lower symmetry was looked for, except any that an order of spins or orbitals brings, so the crystal may be unstable against one.", "The hull is built from a list of measured and predicted phases of these elements, in the same method. Most of those were relaxed by a learned potential and then loosely by DFT, which in a few left the potential's cell as it was.", "In our tests the cohesive energies of 22 transition metals missed by 0.4 eV per atom on average, and a compound carries its elements' errors in proportion.", "The states at the Fermi level are averaged over about 0.1 eV.", "A label such as Pd1 counts that element's sites, in the structure's order.", "The formation energy is relative to fcc Rh, fcc Pd (ferromagnetic in r²SCAN, unlike the real metal; the moments lower that metal by about 10 meV per Pd atom) and fcc Cu.", "Our list of phases has no other structure of this formula, so none was compared.", "The calculation leaves out spin–orbit coupling, which is strong on Rh, and can change or remove the moments, and with them the order and any gap.", "r²SCAN can give a metal moments that are too large, or that the real one lacks, and can choose the wrong order."], "values": {"formation_energy_eV_per_atom": -0.013, "energy_above_hull_meV_per_atom": 29, "cohesive_energy_eV_per_atom": 4.19, "band_gap_eV": 0.0, "states_at_fermi_level_per_eV_per_atom": 1.04, "unenhanced_sommerfeld_coefficient_mJ_per_K2_per_mol_of_atoms": 2.46, "density_g_per_cm3": 11.45, "volume_Å3_per_atom": 14.36, "magnetic_order": "ferromagnetic", "kind_of_order_is_decided_in_this_method": true, "net_moment_μB_per_formula_unit": 3.89, "dimensions_of_bonding": 3, "is_polar": false, "nearest_neighbours_Å": {"Pd–Cu": 2.71, "Pd–Pd": 2.72, "Rh–Pd": 2.73}, "neighbours": {"Rh": "12 Pd (4 at 2.73 and 8 at 2.75 Å) [cuboctahedron]", "Pd1": "4 Rh at 2.73 Å and 8 Pd at 2.75 Å [cuboctahedron]", "Pd2": "4 Cu at 2.71 Å and 8 Pd (4 at 2.72 and 4 at 2.73 Å) [cuboctahedron]", "Pd3": "8 Pd at 2.72 Å and 4 Cu at 2.73 Å [cuboctahedron]", "Pd4": "8 Pd (2 at 2.72, 4 at 2.73 and 2 at 2.75 Å), 2 Cu at 2.72 Å and 2 Rh at 2.75 Å [cuboctahedron]", "Cu": "12 Pd (4 at 2.71, 4 at 2.72 and 4 at 2.73 Å) [cuboctahedron]"}, "shortest_distances_of_other_pairs_Å": {"Cu–Cu": 3.8, "Rh–Rh": 3.86, "Rh–Cu": 3.89}, "lowest_mixture_of_other_formulas": [{"formula": "Pd", "share_of_atoms": 0.583}, {"formula": "PdCu", "space_group": "Pm-3m", "share_of_atoms": 0.333, "formation_energy_eV_per_atom": -0.124, "structure_is_from": "the Materials Project"}, {"formula": "Rh", "share_of_atoms": 0.083}], "energy_above_that_mixture_meV_per_atom": 29}, "structure": {"cell": {"a": 3.857, "c": 11.586}, "sites": [["Rh", "1a", 0, 0, 0], ["Pd", "1c", 0.5, 0.5, 0], ["Pd", "2e", 0, 0.5, 0.5], ["Pd", "2h", 0.5, 0.5, 0.3347], ["Pd", "4i", 0, 0.5, 0.1698], ["Cu", "2g", 0, 0, 0.3359]], "relaxed_in": "r²SCAN", "before_relaxation": {"source": "a calculated one from the Alexandria database", "space_group": "P4/mmm", "cell": {"a": 3.9, "c": 11.72}, "sites": [["Rh", "1a", 0, 0, 0], ["Pd", "1c", 0.5, 0.5, 0], ["Pd", "2e", 0, 0.5, 0.5], ["Pd", "2h", 0.5, 0.5, 0.335], ["Pd", "4i", 0, 0.5, 0.1696], ["Cu", "2g", 0, 0, 0.3354]]}}, "run_times": {"relaxation_and_ground_state": ["The learned potential PET-MAD, first guess at the structure, which DFT may not use (12 atoms): 24 s on 4 vCPUs (AMD EPYC).", "r²SCAN single point, 4 runs (12 atoms): from 10 s (50 k-points, spin-polarised) to 43 s (256 k-points, spin-polarised, light settings) on 4 vCPUs (Intel Xeon), summing to 93 s.", "r²SCAN single point, 9 runs (spin-polarised): from 9 s (12 atoms, 486 k-points) to 87 s (24 atoms, 324 k-points) on 16 vCPUs, summing to 5.2 min.", "r²SCAN relaxation, 2 runs (12 atoms, spin-polarised): 27 s (256 k-points, 5 steps) and 31 s (648 k-points, 4 steps) on 16 vCPUs (Intel Xeon).", "r²SCAN single point with band energies (12 atoms, 648 k-points, bands at 126 k-points, spin-polarised): 16 s on 16 vCPUs (AMD EPYC).", "Together these used 1.8 vCPU-hours."]}}